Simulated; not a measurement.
{"material": "amorphous Hf₀.₆Ge₀.₄O₂ on 4H-SiC", "family": "amorphous insulators on GaN and silicon carbide", "design": {"channel": "4H-SiC", "host": "Hf", "guest": "Ge", "share": 0.4, "nitrogen": 0}, "what": "one periodic stack of amorphous Hf₀.₆Ge₀.₄O₂ and 4H-SiC(0001), with two interfaces", "formula": "Hf20C120Ge13H24O78Si120", "method": "Quenched from the melt with the learned potential PET-MAD, and partly relaxed in r²SCAN with the channel's inner planes held. The barriers use this stack's line-up, HSE06 edges for the channel, and dielectric-dependent PBE0 edges for the vibrating glass. The channel is two mirrored halves, whose backs are capped with hydrogen and face each other across a gap.", "check_against_measurements": {"summary": "Barriers for holes were compared with 18 photoemission values from three groups, mostly of simple oxides on GaN. A change of insulator within one group's values was 0.63 eV off, against 1.03 eV for predicting no change, but among the metal oxides alone it was hardly better than predicting no change. Barriers for electrons failed the same check (1.6 eV off, no better than no change), and oxynitrides, the interface's own dipole and the other properties are unchecked.", "properties": {"barrier for holes": {"bar": "missed, with an error in a change of 0.63 eV, where 0.5 was allowed and predicting no change gives 1.03", "least_change_taken_as_resolved": "0.65 eV"}}, "failed": {"barrier for electrons": "an error in a change of 1.63 eV, against a bar of 0.50 and 1.60 for predicting no change"}}, "known_limit": "Against 12 measured cases on GaN and SiC, ten of this method's conduction edges were within about 0.8 eV, as often high as low. MgO's was about 3 eV too low, and that of an oxide of Al and Ti 1.5 eV too high. So a change in the barrier for electrons between insulators was no better than predicting none.", "caveats": ["By our own rule, a cell is partly crystallised if its cations' strongest Bragg peak is over half a perfect crystal's. Glassy ones have 0.15 to 0.4 of it, and some lie between.", "The hybrid's gaps of these glasses can miss those of real films by about 2 eV either way. Silica's is 9.9 eV against a measured 8.9 (Afanas'ev and Stesmans, 2000), and MgO's barriers on GaN are 2.3 eV for holes and 0.1 for electrons, against a measured 1.2 and 2.8 (Supardan and colleagues, 2019)."], "against_photoemission": "This very pair wasn't compared. In the check's HfO₂ on 4H-SiC, the insulator's conduction edge over the channel's valence edge is 0.23 eV above one group's measured value, and the barrier for holes is 0.57 eV above one group's measured value. This design may miss by another amount.", "quench_ps": 13.8, "partly_crystallised": false, "strongest_bragg_peak_of_the_cations": 0.239, "barriers_ev": {"electrons": 0.726, "holes": 2.375}, "r2scan_gap_at_one_k_point_ev": 1.799, "largest_force_left_ev_angstrom": 1.03, "structure_from_learned_potential": {"lattice_angstrom": [[9.228, 5.328, 0.0], [-9.228, 5.328, 0.0], [0.0, 0.0, 47.226]], "sites_fractional": [["Si", 0.0019, 0.5038, 0.5801], ["Si", 0.1646, 0.8342, 0.5801], ["Si", 0.998, 0.0027, 0.5787], ["Si", 0.1661, 0.335, 0.5801], ["Si", 0.3322, 0.6716, 0.5817], ["Si", 0.3309, 0.1687, 0.58], ["Si", 0.4997, 0.505, 0.5813], ["Si", 0.6653, 0.8393, 0.5819], ["Si", 0.4975, 0.0019, 0.5803], ["Si", 0.6708, 0.341, 0.5811], ["Si", 0.8334, 0.6714, 0.5826], ["Si", 0.833, 0.1712, 0.5809], ["C", 0.167, 0.6692, 0.5665], ["C", 0.3322, 0.0026, 0.5668], ["C", 0.1663, 0.1693, 0.5657], ["C", 0.3323, 0.5037, 0.5678], ["C", 0.499, 0.8359, 0.567], ["C", 0.5001, 0.3367, 0.5679], ["C", 0.6673, 0.6718, 0.5682], ["C", 0.8314, 0.0034, 0.5669], ["C", 0.6655, 0.1697, 0.5673], ["C", 0.8355, 0.5069, 0.567], ["C", 0.9983, 0.835, 0.5671], ["C", 0.9997, 0.3349, 0.5668], ["Si", 0.1668, 0.667, 0.5271], ["Si", 0.3332, 0.0004, 0.5271], ["Si", 0.1667, 0.1672, 0.5266], ["Si", 0.3331, 0.5009, 0.5276], ["Si", 0.4998, 0.8335, 0.5274], ["Si", 0.5002, 0.334, 0.5276], ["Si", 0.667, 0.6677, 0.5279], ["Si", 0.8325, 0.0005, 0.5272], ["Si", 0.6665, 0.1671, 0.5274], ["Si", 0.8338, 0.5018, 0.5274], ["Si", 0.9992, 0.8327, 0.5273], ["Si", 0.9998, 0.3333, 0.5272], ["C", 0.1667, 0.5, 0.5137], ["C", 0.3333, 0.8333, 0.5137], ["C", 0.1667, 1.0, 0.5137], ["C", 0.3333, 0.3333, 0.5137], ["C", 0.5, 0.6667, 0.5137], ["C", 0.5, 0.1667, 0.5137], ["C", 0.6667, 0.5, 0.5137], ["C", 0.8333, 0.8333, 0.5137], ["C", 0.6667, 1.0, 0.5137], ["C", 0.8333, 0.3333, 0.5137], ["C", 0.0, 0.6667, 0.5137], ["C", 0.0, 0.1667, 0.5137], ["Si", 0.1667, 0.5, 0.4736], ["Si", 0.3333, 0.8333, 0.4736], ["Si", 0.1667, 1.0, 0.4736], ["Si", 0.3333, 0.3333, 0.4736], ["Si", 0.5, 0.6667, 0.4736], ["Si", 0.5, 0.1667, 0.4736], ["Si", 0.6667, 0.5, 0.4736], ["Si", 0.8333, 0.8333, 0.4736], ["Si", 0.6667, 1.0, 0.4736], ["Si", 0.8333, 0.3333, 0.4736], ["Si", 0.0, 0.6667, 0.4736], ["Si", 0.0, 0.1667, 0.4736], ["C", 0.1667, 0.6667, 0.4603], ["C", 0.3333, 0.0, 0.4603], ["C", 0.1667, 0.1667, 0.4603], ["C", 0.3333, 0.5, 0.4603], ["C", 0.5, 0.8333, 0.4603], ["C", 0.5, 0.3333, 0.4603], ["C", 0.6667, 0.6667, 0.4603], ["C", 0.8333, 0.0, 0.4603], ["C", 0.6667, 0.1667, 0.4603], ["C", 0.8333, 0.5, 0.4603], ["C", 0.0, 0.8333, 0.4603], ["C", 0.0, 0.3333, 0.4603], ["Si", 0.1667, 0.6667, 0.4203], ["Si", 0.3333, 0.0, 0.4203], ["Si", 0.1667, 0.1667, 0.4203], ["Si", 0.3333, 0.5, 0.4203], ["Si", 0.5, 0.8333, 0.4203], ["Si", 0.5, 0.3333, 0.4203], ["Si", 0.6667, 0.6667, 0.4203], ["Si", 0.8333, 0.0, 0.4203], ["Si", 0.6667, 0.1667, 0.4203], ["Si", 0.8333, 0.5, 0.4203], ["Si", 0.0, 0.8333, 0.4203], ["Si", 0.0, 0.3333, 0.4203], ["C", 1.0, 0.5, 0.4071], ["C", 0.1667, 0.8333, 0.4071], ["C", 0.0, 0.0, 0.4071], ["C", 0.1667, 0.3333, 0.4071], ["C", 0.3333, 0.6667, 0.4071], ["C", 0.3333, 0.1667, 0.4071], ["C", 0.5, 0.5, 0.4071], ["C", 0.6667, 0.8333, 0.4071], ["C", 0.5, 1.0, 0.4071], ["C", 0.6667, 0.3333, 0.4071], ["C", 0.8333, 0.6667, 0.4071], ["C", 0.8333, 0.1667, 0.4071], ["Si", 1.0, 0.5, 0.367], ["Si", 0.1667, 0.8333, 0.367], ["Si", 0.0, 0.0, 0.367], ["Si", 0.1667, 0.3333, 0.367], ["Si", 0.3333, 0.6667, 0.367], ["Si", 0.3333, 0.1667, 0.367], ["Si", 0.5, 0.5, 0.367], ["Si", 0.6667, 0.8333, 0.367], ["Si", 0.5, 1.0, 0.367], ["Si", 0.6667, 0.3333, 0.367], ["Si", 0.8333, 0.6667, 0.367], ["Si", 0.8333, 0.1667, 0.367], ["C", 0.1667, 0.6667, 0.3537], ["C", 0.3333, 0.0, 0.3537], ["C", 0.1667, 0.1667, 0.3537], ["C", 0.3333, 0.5, 0.3537], ["C", 0.5, 0.8333, 0.3537], ["C", 0.5, 0.3333, 0.3537], ["C", 0.6667, 0.6667, 0.3537], ["C", 0.8333, 0.0, 0.3537], ["C", 0.6667, 0.1667, 0.3537], ["C", 0.8333, 0.5, 0.3537], ["C", 0.0, 0.8333, 0.3537], ["C", 0.0, 0.3333, 0.3537], ["H", 0.1667, 0.6667, 0.331], ["H", 0.3333, 0.0, 0.331], ["H", 0.1667, 0.1667, 0.331], ["H", 0.3333, 0.5, 0.331], ["H", 0.5, 0.8333, 0.331], ["H", 0.5, 0.3333, 0.331], ["H", 0.6667, 0.6667, 0.331], ["H", 0.8333, 0.0, 0.331], ["H", 0.6667, 0.1667, 0.331], ["H", 0.8333, 0.5, 0.331], ["H", 0.0, 0.8333, 0.331], ["H", 0.0, 0.3333, 0.331], ["Si", 0.0004, 0.4988, 0.9986], ["Si", 0.169, 0.8289, 0.9984], ["Si", 0.0004, 0.9992, 0.0054], ["Si", 0.1695, 0.3409, 0.9991], ["Si", 0.3352, 0.6673, 0.001], ["Si", 0.3401, 0.1658, 0.9987], ["Si", 0.4997, 0.5021, 0.9998], ["Si", 0.6635, 0.8299, 1.0], ["Si", 0.5046, 0.0016, 0.0003], ["Si", 0.6692, 0.3365, 0.0002], ["Si", 0.8276, 0.6641, 0.9993], ["Si", 0.8382, 0.1691, 0.9994], ["C", 0.1659, 0.6652, 0.0131], ["C", 0.3335, 0.9979, 0.0126], ["C", 0.1702, 0.1687, 0.0109], ["C", 0.3346, 0.5004, 0.0141], ["C", 0.5013, 0.8353, 0.0139], ["C", 0.4995, 0.3337, 0.0133], ["C", 0.6649, 0.6658, 0.0143], ["C", 0.8335, 0.9994, 0.0131], ["C", 0.6707, 0.1685, 0.0131], ["C", 0.8364, 0.5024, 0.0131], ["C", 0.0018, 0.832, 0.012], ["C", 0.0021, 0.3344, 0.0136], ["Si", 0.1663, 0.6663, 0.053], ["Si", 0.3336, 0.9994, 0.0529], ["Si", 0.1679, 0.1678, 0.0531], ["Si", 0.3336, 0.5002, 0.0534], ["Si", 0.5, 0.8335, 0.0534], ["Si", 0.5, 0.3335, 0.053], ["Si", 0.6656, 0.6657, 0.0534], ["Si", 0.833, 0.9999, 0.0537], ["Si", 0.6677, 0.1674, 0.053], ["Si", 0.8338, 0.5002, 0.0529], ["Si", 0.0003, 0.8325, 0.0533], ["Si", 0.0003, 0.3344, 0.0531], ["C", 0.1667, 0.5, 0.0665], ["C", 0.3333, 0.8333, 0.0665], ["C", 0.1667, 1.0, 0.0665], ["C", 0.3333, 0.3333, 0.0665], ["C", 0.5, 0.6667, 0.0665], ["C", 0.5, 0.1667, 0.0665], ["C", 0.6667, 0.5, 0.0665], ["C", 0.8333, 0.8333, 0.0665], ["C", 0.6667, 1.0, 0.0665], ["C", 0.8333, 0.3333, 0.0665], ["C", 0.0, 0.6667, 0.0665], ["C", 0.0, 0.1667, 0.0665], ["Si", 0.1667, 0.5, 0.1066], ["Si", 0.3333, 0.8333, 0.1066], ["Si", 0.1667, 1.0, 0.1066], ["Si", 0.3333, 0.3333, 0.1066], ["Si", 0.5, 0.6667, 0.1066], ["Si", 0.5, 0.1667, 0.1066], ["Si", 0.6667, 0.5, 0.1066], ["Si", 0.8333, 0.8333, 0.1066], ["Si", 0.6667, 1.0, 0.1066], ["Si", 0.8333, 0.3333, 0.1066], ["Si", 0.0, 0.6667, 0.1066], ["Si", 0.0, 0.1667, 0.1066], ["C", 0.1667, 0.6667, 0.12], ["C", 0.3333, 0.0, 0.12], ["C", 0.1667, 0.1667, 0.12], ["C", 0.3333, 0.5, 0.12], ["C", 0.5, 0.8333, 0.12], ["C", 0.5, 0.3333, 0.12], ["C", 0.6667, 0.6667, 0.12], ["C", 0.8333, 0.0, 0.12], ["C", 0.6667, 0.1667, 0.12], ["C", 0.8333, 0.5, 0.12], ["C", 0.0, 0.8333, 0.12], ["C", 0.0, 0.3333, 0.12], ["Si", 0.1667, 0.6667, 0.16], ["Si", 0.3333, 0.0, 0.16], ["Si", 0.1667, 0.1667, 0.16], ["Si", 0.3333, 0.5, 0.16], ["Si", 0.5, 0.8333, 0.16], ["Si", 0.5, 0.3333, 0.16], ["Si", 0.6667, 0.6667, 0.16], ["Si", 0.8333, 0.0, 0.16], ["Si", 0.6667, 0.1667, 0.16], ["Si", 0.8333, 0.5, 0.16], ["Si", 0.0, 0.8333, 0.16], ["Si", 0.0, 0.3333, 0.16], ["C", 1.0, 0.5, 0.1732], ["C", 0.1667, 0.8333, 0.1732], ["C", 0.0, 0.0, 0.1732], ["C", 0.1667, 0.3333, 0.1732], ["C", 0.3333, 0.6667, 0.1732], ["C", 0.3333, 0.1667, 0.1732], ["C", 0.5, 0.5, 0.1732], ["C", 0.6667, 0.8333, 0.1732], ["C", 0.5, 1.0, 0.1732], ["C", 0.6667, 0.3333, 0.1732], ["C", 0.8333, 0.6667, 0.1732], ["C", 0.8333, 0.1667, 0.1732], ["Si", 1.0, 0.5, 0.2133], ["Si", 0.1667, 0.8333, 0.2133], ["Si", 0.0, 0.0, 0.2133], ["Si", 0.1667, 0.3333, 0.2133], ["Si", 0.3333, 0.6667, 0.2133], ["Si", 0.3333, 0.1667, 0.2133], ["Si", 0.5, 0.5, 0.2133], ["Si", 0.6667, 0.8333, 0.2133], ["Si", 0.5, 1.0, 0.2133], ["Si", 0.6667, 0.3333, 0.2133], ["Si", 0.8333, 0.6667, 0.2133], ["Si", 0.8333, 0.1667, 0.2133], ["C", 0.1667, 0.6667, 0.2266], ["C", 0.3333, 0.0, 0.2266], ["C", 0.1667, 0.1667, 0.2266], ["C", 0.3333, 0.5, 0.2266], ["C", 0.5, 0.8333, 0.2266], ["C", 0.5, 0.3333, 0.2266], ["C", 0.6667, 0.6667, 0.2266], ["C", 0.8333, 0.0, 0.2266], ["C", 0.6667, 0.1667, 0.2266], ["C", 0.8333, 0.5, 0.2266], ["C", 0.0, 0.8333, 0.2266], ["C", 0.0, 0.3333, 0.2266], ["H", 0.1667, 0.6667, 0.2493], ["H", 0.3333, 0.0, 0.2493], ["H", 0.1667, 0.1667, 0.2493], ["H", 0.3333, 0.5, 0.2493], ["H", 0.5, 0.8333, 0.2493], ["H", 0.5, 0.3333, 0.2493], ["H", 0.6667, 0.6667, 0.2493], ["H", 0.8333, 0.0, 0.2493], ["H", 0.6667, 0.1667, 0.2493], ["H", 0.8333, 0.5, 0.2493], ["H", 0.0, 0.8333, 0.2493], ["H", 0.0, 0.3333, 0.2493], ["Hf", 0.9997, 0.9214, 0.8942], ["Hf", 0.3228, 0.1332, 0.7877], ["O", 0.677, 0.2015, 0.6589], ["O", 0.9308, 0.9236, 0.9342], ["O", 0.6607, 0.8292, 0.9664], ["O", 0.7033, 0.6602, 0.6729], ["O", 0.6413, 0.0226, 0.8957], ["O", 0.3319, 0.6885, 0.6157], ["O", 0.1645, 0.8191, 0.9638], ["O", 0.8811, 0.5494, 0.6644], ["O", 0.5287, 0.6915, 0.9138], ["Ge", 0.246, 0.291, 0.8941], ["O", 0.0241, 0.0199, 0.7103], ["Hf", 0.9671, 0.1491, 0.6911], ["O", 0.2203, 0.2076, 0.8135], ["O", 0.15, 0.3145, 0.711], ["Hf", 0.0177, 0.1253, 0.8312], ["O", 0.395, 0.3968, 0.9168], ["O", 0.1483, 0.5778, 0.723], ["O", 0.3068, 0.1345, 0.7041], ["O", 0.4947, 0.5065, 0.965], ["O", 0.4046, 0.9846, 0.8586], ["Hf", 0.9465, 0.0063, 0.7533], ["O", 0.2093, 0.3325, 0.86], ["O", 0.1034, 0.83, 0.712], ["O", 0.7139, 0.5758, 0.9159], ["O", 0.4954, 0.3213, 0.6621], ["Ge", 0.3998, 0.5783, 0.7773], ["O", 0.768, 0.0142, 0.6769], ["O", 0.2771, 0.6968, 0.9144], ["Ge", 0.2074, 0.7507, 0.7103], ["O", 0.5094, 0.0078, 0.9657], ["O", 0.9865, 0.3366, 0.6701], ["O", 0.3442, 0.9584, 0.9186], ["O", 0.1352, 0.1215, 0.9066], ["O", 0.1657, 0.3187, 0.6148], ["O", 0.3592, 0.5192, 0.6738], ["O", 0.8797, 0.1622, 0.8541], ["O", 0.0003, 0.488, 0.964], ["Hf", 0.8481, 0.3791, 0.6424], ["Ge", 0.7696, 0.1842, 0.8783], ["O", 0.8319, 0.6811, 0.617], ["O", 0.3826, 0.2401, 0.8716], ["Hf", 0.667, 0.0164, 0.6419], ["O", 0.1683, 0.8315, 0.6141], ["Ge", 0.1382, 0.9787, 0.6883], ["O", 0.5717, 0.6499, 0.7632], ["O", 0.6666, 0.8628, 0.6159], ["O", 0.3114, 0.1634, 0.6146], ["O", 0.1662, 0.3996, 0.9129], ["Ge", 0.1549, 0.1586, 0.6286], ["Hf", 0.3436, 0.5482, 0.935], ["O", 0.0193, 0.9761, 0.8531], ["Hf", 0.1736, 0.4848, 0.6881], ["Hf", 0.9882, 0.3296, 0.9391], ["O", 0.5484, 0.2266, 0.9179], ["Ge", 0.6347, 0.3408, 0.7378], ["O", 0.5048, 0.7665, 0.8612], ["O", 0.8423, 0.8016, 0.7441], ["O", 0.5796, 0.7858, 0.7117], ["O", 0.5291, 0.4414, 0.7184], ["Hf", 0.3105, 0.831, 0.6412], ["O", 0.1746, 0.3575, 0.965], ["O", 0.0039, 0.4951, 0.6139], ["Ge", 0.19, 0.7885, 0.9281], ["O", 0.8447, 0.0929, 0.7288], ["O", 0.3766, 0.8733, 0.7261], ["O", 0.8672, 0.2961, 0.9064], ["O", 0.8251, 0.177, 0.6157], ["O", 0.4024, 0.5282, 0.8118], ["O", 0.0017, 0.0136, 0.6131], ["O", 0.354, 0.1618, 0.9639], ["O", 0.4892, 0.9939, 0.6152], ["O", 0.5958, 0.98, 0.7578], ["Ge", 0.599, 0.6915, 0.8777], ["O", 0.3379, 0.7032, 0.7775], ["O", 0.6924, 0.3589, 0.6146], ["O", 0.3367, 0.6644, 0.9672], ["O", 0.776, 0.8149, 0.889], ["O", 0.2157, 0.694, 0.6743], ["Hf", 0.6555, 0.6692, 0.7261], ["O", 0.6624, 0.3421, 0.9665], ["Hf", 0.624, 0.9861, 0.715], ["Hf", 0.3107, 0.2912, 0.7311], ["O", 0.5856, 0.1727, 0.7143], ["O", 0.1718, 0.1146, 0.7581], ["O", 0.4728, 0.2407, 0.8214], ["O", 0.8573, 0.1713, 0.9655], ["O", 0.9944, 0.8703, 0.6628], ["Hf", 0.3908, 0.3801, 0.8371], ["O", 0.4999, 0.5142, 0.6152], ["O", 0.9295, 0.0412, 0.7942], ["O", 0.2751, 0.9796, 0.6637], ["O", 0.8125, 0.6666, 0.9661], ["O", 0.493, 0.9411, 0.67], ["Hf", 0.5781, 0.4103, 0.935], ["O", 0.3269, 0.9527, 0.7835], ["O", 0.4584, 0.2591, 0.7586], ["O", 0.1292, 0.15, 0.6643], ["O", 0.2937, 0.4234, 0.7581], ["Ge", 0.4119, 0.8773, 0.7643], ["Hf", 0.4477, 0.8743, 0.8864], ["Hf", 0.5154, 0.5068, 0.6562], ["O", 0.6722, 0.2554, 0.8611], ["Ge", 0.4513, 0.0966, 0.9426], ["O", 0.0632, 0.7794, 0.9046], ["Hf", 0.4743, 0.1436, 0.6775], ["Ge", 0.4857, 0.1726, 0.8558], ["O", 0.5547, 0.5321, 0.8615], ["Hf", 0.7421, 0.7584, 0.9359], ["Ge", 0.8656, 0.6984, 0.6544]]}, "structure_after_r2scan": {"lattice_angstrom": [[9.228, 5.328, 0.0], [-9.228, 5.328, 0.0], [0.0, 0.0, 47.226]], "sites_fractional": [["Si", 0.0018, 0.5008, 0.5798], ["Si", 0.1644, 0.8317, 0.58], ["Si", 0.9982, 0.9998, 0.579], ["Si", 0.1659, 0.3329, 0.58], ["Si", 0.3322, 0.6681, 0.5808], ["Si", 0.332, 0.1671, 0.5799], ["Si", 0.4991, 0.5018, 0.5804], ["Si", 0.6654, 0.8356, 0.581], ["Si", 0.4974, 0.9992, 0.5801], ["Si", 0.6703, 0.3382, 0.5807], ["Si", 0.8342, 0.6691, 0.5817], ["Si", 0.8328, 0.1681, 0.5803], ["C", 0.1669, 0.6672, 0.5666], ["C", 0.3325, 0.0006, 0.5673], ["C", 0.1664, 0.1672, 0.5662], ["C", 0.3319, 0.5011, 0.5676], ["C", 0.4991, 0.8339, 0.5671], ["C", 0.5004, 0.3345, 0.5678], ["C", 0.6673, 0.6689, 0.568], ["C", 0.8322, 0.0011, 0.5671], ["C", 0.6651, 0.1672, 0.5676], ["C", 0.8355, 0.5041, 0.5671], ["C", 0.9992, 0.8336, 0.5672], ["C", 0.9997, 0.3326, 0.567], ["Si", 0.1666, 0.6666, 0.527], ["Si", 0.3332, 0.0, 0.5271], ["Si", 0.1666, 0.1668, 0.5267], ["Si", 0.3327, 0.5003, 0.5273], ["Si", 0.4997, 0.8332, 0.5272], ["Si", 0.5002, 0.3334, 0.5274], ["Si", 0.667, 0.6672, 0.5276], ["Si", 0.8328, 0.0001, 0.5271], ["Si", 0.6662, 0.1665, 0.5273], ["Si", 0.8338, 0.5012, 0.5273], ["Si", 0.9995, 0.8327, 0.5271], ["Si", 0.9998, 0.3328, 0.527], ["C", 0.1667, 0.5, 0.5137], ["C", 0.3333, 0.8333, 0.5137], ["C", 0.1667, 1.0, 0.5137], ["C", 0.3333, 0.3333, 0.5137], ["C", 0.5, 0.6667, 0.5137], ["C", 0.5, 0.1667, 0.5137], ["C", 0.6667, 0.5, 0.5137], ["C", 0.8333, 0.8333, 0.5137], ["C", 0.6667, 1.0, 0.5137], ["C", 0.8333, 0.3333, 0.5137], ["C", 0.0, 0.6667, 0.5137], ["C", 0.0, 0.1667, 0.5137], ["Si", 0.1667, 0.5, 0.4736], ["Si", 0.3333, 0.8333, 0.4736], ["Si", 0.1667, 1.0, 0.4736], ["Si", 0.3333, 0.3333, 0.4736], ["Si", 0.5, 0.6667, 0.4736], ["Si", 0.5, 0.1667, 0.4736], ["Si", 0.6667, 0.5, 0.4736], ["Si", 0.8333, 0.8333, 0.4736], ["Si", 0.6667, 1.0, 0.4736], ["Si", 0.8333, 0.3333, 0.4736], ["Si", 0.0, 0.6667, 0.4736], ["Si", 0.0, 0.1667, 0.4736], ["C", 0.1667, 0.6667, 0.4603], ["C", 0.3333, 0.0, 0.4603], ["C", 0.1667, 0.1667, 0.4603], ["C", 0.3333, 0.5, 0.4603], ["C", 0.5, 0.8333, 0.4603], ["C", 0.5, 0.3333, 0.4603], ["C", 0.6667, 0.6667, 0.4603], ["C", 0.8333, 0.0, 0.4603], ["C", 0.6667, 0.1667, 0.4603], ["C", 0.8333, 0.5, 0.4603], ["C", 0.0, 0.8333, 0.4603], ["C", 0.0, 0.3333, 0.4603], ["Si", 0.1667, 0.6667, 0.4203], ["Si", 0.3333, 0.0, 0.4203], ["Si", 0.1667, 0.1667, 0.4203], ["Si", 0.3333, 0.5, 0.4203], ["Si", 0.5, 0.8333, 0.4203], ["Si", 0.5, 0.3333, 0.4203], ["Si", 0.6667, 0.6667, 0.4203], ["Si", 0.8333, 0.0, 0.4203], ["Si", 0.6667, 0.1667, 0.4203], ["Si", 0.8333, 0.5, 0.4203], ["Si", 0.0, 0.8333, 0.4203], ["Si", 0.0, 0.3333, 0.4203], ["C", 1.0, 0.5, 0.4071], ["C", 0.1667, 0.8333, 0.4071], ["C", 0.0, 0.0, 0.4071], ["C", 0.1667, 0.3333, 0.4071], ["C", 0.3333, 0.6667, 0.4071], ["C", 0.3333, 0.1667, 0.4071], ["C", 0.5, 0.5, 0.4071], ["C", 0.6667, 0.8333, 0.4071], ["C", 0.5, 1.0, 0.4071], ["C", 0.6667, 0.3333, 0.4071], ["C", 0.8333, 0.6667, 0.4071], ["C", 0.8333, 0.1667, 0.4071], ["Si", 1.0, 0.5, 0.367], ["Si", 0.1667, 0.8333, 0.367], ["Si", 0.0, 0.0, 0.367], ["Si", 0.1667, 0.3333, 0.367], ["Si", 0.3333, 0.6667, 0.367], ["Si", 0.3333, 0.1667, 0.367], ["Si", 0.5, 0.5, 0.367], ["Si", 0.6667, 0.8333, 0.367], ["Si", 0.5, 1.0, 0.367], ["Si", 0.6667, 0.3333, 0.367], ["Si", 0.8333, 0.6667, 0.367], ["Si", 0.8333, 0.1667, 0.367], ["C", 0.1667, 0.6667, 0.3537], ["C", 0.3333, 0.0, 0.3537], ["C", 0.1667, 0.1667, 0.3537], ["C", 0.3333, 0.5, 0.3537], ["C", 0.5, 0.8333, 0.3537], ["C", 0.5, 0.3333, 0.3537], ["C", 0.6667, 0.6667, 0.3537], ["C", 0.8333, 0.0, 0.3537], ["C", 0.6667, 0.1667, 0.3537], ["C", 0.8333, 0.5, 0.3537], ["C", 0.0, 0.8333, 0.3537], ["C", 0.0, 0.3333, 0.3537], ["H", 0.1667, 0.6667, 0.331], ["H", 0.3333, 0.0, 0.331], ["H", 0.1667, 0.1667, 0.331], ["H", 0.3333, 0.5, 0.331], ["H", 0.5, 0.8333, 0.331], ["H", 0.5, 0.3333, 0.331], ["H", 0.6667, 0.6667, 0.331], ["H", 0.8333, 0.0, 0.331], ["H", 0.6667, 0.1667, 0.331], ["H", 0.8333, 0.5, 0.331], ["H", 0.0, 0.8333, 0.331], ["H", 0.0, 0.3333, 0.331], ["Si", 0.9972, 0.4985, 0.999], ["Si", 0.1656, 0.8267, 0.9991], ["Si", 0.9975, 0.9973, 0.0054], ["Si", 0.1652, 0.338, 0.9993], ["Si", 0.3331, 0.6653, 0.0008], ["Si", 0.3366, 0.1623, 0.9986], ["Si", 0.4956, 0.4983, 0.9997], ["Si", 0.6602, 0.8275, 1.0], ["Si", 0.5008, 0.9984, 0.0005], ["Si", 0.6662, 0.3348, 0.9998], ["Si", 0.8254, 0.6631, 0.9992], ["Si", 0.8332, 0.1654, 0.0001], ["C", 0.1643, 0.6635, 0.0132], ["C", 0.3307, 0.9959, 0.0128], ["C", 0.1676, 0.1668, 0.0107], ["C", 0.3316, 0.498, 0.0139], ["C", 0.4986, 0.8329, 0.0139], ["C", 0.4966, 0.3312, 0.013], ["C", 0.6618, 0.6632, 0.0139], ["C", 0.8306, 0.9967, 0.0132], ["C", 0.6669, 0.1666, 0.0131], ["C", 0.8333, 0.5009, 0.013], ["C", 0.9991, 0.8307, 0.0123], ["C", 0.9984, 0.3326, 0.0135], ["Si", 0.1661, 0.6659, 0.0531], ["Si", 0.3331, 0.9991, 0.053], ["Si", 0.1675, 0.1673, 0.0532], ["Si", 0.3331, 0.4998, 0.0534], ["Si", 0.4996, 0.8329, 0.0534], ["Si", 0.4994, 0.333, 0.0529], ["Si", 0.6649, 0.6651, 0.0532], ["Si", 0.8323, 0.9991, 0.0538], ["Si", 0.667, 0.1671, 0.053], ["Si", 0.8331, 0.4998, 0.0529], ["Si", 0.9997, 0.8323, 0.0535], ["Si", 0.9998, 0.3341, 0.0531], ["C", 0.1667, 0.5, 0.0665], ["C", 0.3333, 0.8333, 0.0665], ["C", 0.1667, 1.0, 0.0665], ["C", 0.3333, 0.3333, 0.0665], ["C", 0.5, 0.6667, 0.0665], ["C", 0.5, 0.1667, 0.0665], ["C", 0.6667, 0.5, 0.0665], ["C", 0.8333, 0.8333, 0.0665], ["C", 0.6667, 1.0, 0.0665], ["C", 0.8333, 0.3333, 0.0665], ["C", 0.0, 0.6667, 0.0665], ["C", 0.0, 0.1667, 0.0665], ["Si", 0.1667, 0.5, 0.1066], ["Si", 0.3333, 0.8333, 0.1066], ["Si", 0.1667, 1.0, 0.1066], ["Si", 0.3333, 0.3333, 0.1066], ["Si", 0.5, 0.6667, 0.1066], ["Si", 0.5, 0.1667, 0.1066], ["Si", 0.6667, 0.5, 0.1066], ["Si", 0.8333, 0.8333, 0.1066], ["Si", 0.6667, 1.0, 0.1066], ["Si", 0.8333, 0.3333, 0.1066], ["Si", 0.0, 0.6667, 0.1066], ["Si", 0.0, 0.1667, 0.1066], ["C", 0.1667, 0.6667, 0.12], ["C", 0.3333, 0.0, 0.12], ["C", 0.1667, 0.1667, 0.12], ["C", 0.3333, 0.5, 0.12], ["C", 0.5, 0.8333, 0.12], ["C", 0.5, 0.3333, 0.12], ["C", 0.6667, 0.6667, 0.12], ["C", 0.8333, 0.0, 0.12], ["C", 0.6667, 0.1667, 0.12], ["C", 0.8333, 0.5, 0.12], ["C", 0.0, 0.8333, 0.12], ["C", 0.0, 0.3333, 0.12], ["Si", 0.1667, 0.6667, 0.16], ["Si", 0.3333, 0.0, 0.16], ["Si", 0.1667, 0.1667, 0.16], ["Si", 0.3333, 0.5, 0.16], ["Si", 0.5, 0.8333, 0.16], ["Si", 0.5, 0.3333, 0.16], ["Si", 0.6667, 0.6667, 0.16], ["Si", 0.8333, 0.0, 0.16], ["Si", 0.6667, 0.1667, 0.16], ["Si", 0.8333, 0.5, 0.16], ["Si", 0.0, 0.8333, 0.16], ["Si", 0.0, 0.3333, 0.16], ["C", 1.0, 0.5, 0.1732], ["C", 0.1667, 0.8333, 0.1732], ["C", 0.0, 0.0, 0.1732], ["C", 0.1667, 0.3333, 0.1732], ["C", 0.3333, 0.6667, 0.1732], ["C", 0.3333, 0.1667, 0.1732], ["C", 0.5, 0.5, 0.1732], ["C", 0.6667, 0.8333, 0.1732], ["C", 0.5, 1.0, 0.1732], ["C", 0.6667, 0.3333, 0.1732], ["C", 0.8333, 0.6667, 0.1732], ["C", 0.8333, 0.1667, 0.1732], ["Si", 1.0, 0.5, 0.2133], ["Si", 0.1667, 0.8333, 0.2133], ["Si", 0.0, 0.0, 0.2133], ["Si", 0.1667, 0.3333, 0.2133], ["Si", 0.3333, 0.6667, 0.2133], ["Si", 0.3333, 0.1667, 0.2133], ["Si", 0.5, 0.5, 0.2133], ["Si", 0.6667, 0.8333, 0.2133], ["Si", 0.5, 1.0, 0.2133], ["Si", 0.6667, 0.3333, 0.2133], ["Si", 0.8333, 0.6667, 0.2133], ["Si", 0.8333, 0.1667, 0.2133], ["C", 0.1667, 0.6667, 0.2266], ["C", 0.3333, 0.0, 0.2266], ["C", 0.1667, 0.1667, 0.2266], ["C", 0.3333, 0.5, 0.2266], ["C", 0.5, 0.8333, 0.2266], ["C", 0.5, 0.3333, 0.2266], ["C", 0.6667, 0.6667, 0.2266], ["C", 0.8333, 0.0, 0.2266], ["C", 0.6667, 0.1667, 0.2266], ["C", 0.8333, 0.5, 0.2266], ["C", 0.0, 0.8333, 0.2266], ["C", 0.0, 0.3333, 0.2266], ["H", 0.1667, 0.6667, 0.2493], ["H", 0.3333, 0.0, 0.2493], ["H", 0.1667, 0.1667, 0.2493], ["H", 0.3333, 0.5, 0.2493], ["H", 0.5, 0.8333, 0.2493], ["H", 0.5, 0.3333, 0.2493], ["H", 0.6667, 0.6667, 0.2493], ["H", 0.8333, 0.0, 0.2493], ["H", 0.6667, 0.1667, 0.2493], ["H", 0.8333, 0.5, 0.2493], ["H", 0.0, 0.8333, 0.2493], ["H", 0.0, 0.3333, 0.2493], ["Hf", 0.9802, 0.8895, 0.8941], ["Hf", 0.3156, 0.0932, 0.7898], ["O", 0.6796, 0.1926, 0.6594], ["O", 0.9092, 0.9134, 0.9318], ["O", 0.653, 0.8224, 0.9663], ["O", 0.6932, 0.6488, 0.6688], ["O", 0.6232, 0.9857, 0.8979], ["O", 0.3325, 0.6815, 0.6156], ["O", 0.1603, 0.817, 0.9645], ["O", 0.8869, 0.5468, 0.6637], ["O", 0.5054, 0.6689, 0.9133], ["Ge", 0.2076, 0.2665, 0.8964], ["O", 0.0621, 0.0463, 0.713], ["Hf", 0.9603, 0.1357, 0.6901], ["O", 0.2087, 0.1321, 0.8192], ["O", 0.1173, 0.3049, 0.7152], ["Hf", 0.0105, 0.0891, 0.8347], ["O", 0.37, 0.3731, 0.9157], ["O", 0.1245, 0.5664, 0.7229], ["O", 0.3423, 0.1537, 0.7056], ["O", 0.4832, 0.4953, 0.9644], ["O", 0.3968, 0.946, 0.8583], ["Hf", 0.9413, 0.0065, 0.7561], ["O", 0.1978, 0.2932, 0.8596], ["O", 0.128, 0.8473, 0.7135], ["O", 0.6858, 0.5516, 0.9165], ["O", 0.5049, 0.3235, 0.6632], ["Ge", 0.4142, 0.5444, 0.7758], ["O", 0.7639, 0.9927, 0.6763], ["O", 0.2476, 0.6609, 0.9154], ["Ge", 0.2044, 0.7411, 0.7101], ["O", 0.5016, 0.9975, 0.966], ["O", 0.9828, 0.3194, 0.6695], ["O", 0.3288, 0.9274, 0.919], ["O", 0.1388, 0.0877, 0.9026], ["O", 0.165, 0.3166, 0.6152], ["O", 0.3445, 0.4915, 0.6771], ["O", 0.8858, 0.1215, 0.8626], ["O", 0.9956, 0.4916, 0.964], ["Hf", 0.8475, 0.3738, 0.6411], ["Ge", 0.7593, 0.1446, 0.8814], ["O", 0.8396, 0.6809, 0.6163], ["O", 0.4047, 0.2144, 0.8696], ["Hf", 0.6685, 0.0064, 0.6406], ["O", 0.1692, 0.8276, 0.6145], ["Ge", 0.1394, 0.9739, 0.6867], ["O", 0.6033, 0.6387, 0.7733], ["O", 0.6656, 0.8553, 0.6154], ["O", 0.3148, 0.163, 0.6151], ["O", 0.1347, 0.3683, 0.9127], ["Ge", 0.1574, 0.1578, 0.6282], ["Hf", 0.3235, 0.5273, 0.9361], ["O", 0.9872, 0.9198, 0.8521], ["Hf", 0.1615, 0.4736, 0.6888], ["Hf", 0.9661, 0.3232, 0.9405], ["O", 0.5354, 0.2026, 0.9182], ["Ge", 0.5754, 0.2785, 0.7338], ["O", 0.4845, 0.7336, 0.8607], ["O", 0.8627, 0.8042, 0.7476], ["O", 0.593, 0.7537, 0.7151], ["O", 0.6362, 0.4498, 0.7229], ["Hf", 0.3091, 0.8193, 0.64], ["O", 0.1637, 0.3534, 0.9648], ["O", 0.0044, 0.4912, 0.6139], ["Ge", 0.1711, 0.7621, 0.9299], ["O", 0.8367, 0.0686, 0.7275], ["O", 0.3801, 0.8388, 0.7258], ["O", 0.8388, 0.2713, 0.9084], ["O", 0.8236, 0.1705, 0.6157], ["O", 0.3582, 0.4233, 0.8032], ["O", 0.004, 0.0101, 0.6139], ["O", 0.3496, 0.1544, 0.9633], ["O", 0.489, 0.988, 0.6162], ["O", 0.5968, 0.9523, 0.757], ["Ge", 0.5801, 0.6611, 0.8778], ["O", 0.3497, 0.6677, 0.7776], ["O", 0.6911, 0.3517, 0.6147], ["O", 0.3334, 0.6581, 0.9669], ["O", 0.7555, 0.7838, 0.8887], ["O", 0.2159, 0.6858, 0.6744], ["Hf", 0.6743, 0.6534, 0.7352], ["O", 0.6597, 0.3419, 0.9661], ["Hf", 0.6163, 0.9441, 0.7125], ["Hf", 0.2587, 0.2468, 0.7296], ["O", 0.6007, 0.1605, 0.7144], ["O", 0.1687, 0.1162, 0.7626], ["O", 0.4772, 0.1999, 0.8183], ["O", 0.847, 0.1643, 0.966], ["O", 0.9768, 0.8588, 0.6675], ["Hf", 0.382, 0.3335, 0.8389], ["O", 0.4951, 0.5057, 0.6145], ["O", 0.9221, 0.0393, 0.796], ["O", 0.2782, 0.9793, 0.6637], ["O", 0.8131, 0.6684, 0.9658], ["O", 0.495, 0.9294, 0.671], ["Hf", 0.5524, 0.3823, 0.9348], ["O", 0.3204, 0.9152, 0.7812], ["O", 0.4528, 0.2336, 0.7598], ["O", 0.1341, 0.1427, 0.665], ["O", 0.376, 0.4516, 0.7429], ["Ge", 0.4147, 0.8419, 0.7642], ["Hf", 0.4306, 0.8367, 0.8878], ["Hf", 0.5043, 0.4994, 0.655], ["O", 0.6756, 0.2054, 0.8572], ["Ge", 0.4326, 0.0716, 0.9422], ["O", 0.0389, 0.748, 0.9073], ["Hf", 0.4812, 0.1397, 0.6742], ["Ge", 0.49, 0.1332, 0.8533], ["O", 0.5342, 0.508, 0.8586], ["Hf", 0.7247, 0.7418, 0.9364], ["Ge", 0.86, 0.6892, 0.6533]]}, "definitions": "The barrier for holes is the channel's valence edge less the insulator's, and that for electrons is the insulator's conduction edge less the channel's. By our own rule, the glass's valence edge passes over one filled level for every 20 anions, which in oxides usually puts it 0.2 to 0.7 eV under the highest, and with nitrogen can put it further. Its conduction edge passes over up to as many empty levels that are spread over fewer than ten atoms.", "run_times": ["r²SCAN and HSE06 on the channel's crystal (8 atoms): 8 s on 16 vCPUs (Intel Xeon).", "melt, quench and vibrations of the glass with PET-MAD, 6 runs (105 atoms): 2,201 to 2,334 s each on 4 vCPUs (AMD EPYC).", "r²SCAN relaxation of the glass in the DFT code, 6 runs (105 atoms): 218 to 777 s each on 16 vCPUs (AMD EPYC, Intel Xeon).", "levels of the glass in the DFT code, once with HSE06 and twice with dielectric-dependent PBE0, 6 runs (105 atoms): 454 to 1,635 s each on 16 vCPUs (AMD EPYC, Intel Xeon).", "melt and quench of the insulator on the channel with PET-MAD, 10 runs (279 atoms): 1,330 to 20,921 s each on 16 vCPUs (AMD EPYC).", "r²SCAN relaxation of the stack in the DFT code, 10 runs (375 atoms): 250 to 1,006 s each on 16 vCPUs (AMD EPYC, Intel Xeon)."]}